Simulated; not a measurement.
{"formula": "HfTi2", "space_group": "P6/mmm", "property": "plasma frequency and Fermi velocity", "method": {"name": "r²SCAN", "program": "The DFT code and BoltzTraP2 26.3.1", "known_error": "In our tests on 28 metals, its plasma frequencies missed the measured ones by 13% in the median and were mostly too high, most of all in the magnets Fe and FeSn, at 1.7 and 2.6 times the measured."}, "notes": ["BoltzTraP2 interpolated the bands from 288 irreducible k-points. The sums over the Fermi surface are at 300 K, without spin–orbit coupling. The plasma frequency is Drude's, unscreened. All electrons are taken to have one mean free path λ, which isn't calculated. Correlations that make electrons heavier are left out.", "These are the figures of the magnetic order that is given, and can change much with that order."], "caution": "The crystal's structure or ground state is in some doubt; see the notes after the results.", "structure": {"cell": {"a": 4.738, "c": 2.954}, "sites": [["Hf", "1a", 0, 0, 0], ["Ti", "2d", "1/3", "2/3", 0.5]], "relaxed_in": "r²SCAN", "starting_structure": "a calculated one, made by putting other elements into a structure from the Materials Project or the Crystallography Open Database and relaxing it with the learned potential PET-OMat"}, "values": {"plasma_frequency_eV": 2.6, "rms_fermi_velocity_1e5_m_per_s": 2.96, "resistivity_times_mean_free_path_1e-16_ohm_m2": 22.9, "lowest_plasma_frequency_eV": 2.52, "highest_plasma_frequency_eV": 2.74, "resistivity_times_mean_free_path_along_best_axis_1e-16_ohm_m2": 20.9, "resistivity_times_mean_free_path_along_worst_axis_1e-16_ohm_m2": 24.0}, "ground_state": {"method": "r²SCAN", "program": "dft", "energy_above_hull_meV_per_atom": 0, "magnetic_order": "antiferromagnetic"}, "notes_on_the_results": {"notes": ["The plasma frequency is 2.52 eV in the ab plane and 2.74 along c, with a root mean square of 2.60. On their own k-mesh, these sums have 0.56 states per eV and atom at the Fermi level.", "The resistivity times λ is 24.0 × 10⁻¹⁶ Ω m² in the ab plane and 20.9 along c, with a harmonic mean of 22.9.", "The remaining notes are on the crystal's structure and ground state.", "Only some starts reach its moments, and DFT often gives such a metal moments that the real one lacks, so this one's may not be real."]}, "run_times": {"this_property": ["r²SCAN single point with band energies, 3 runs (3 atoms, 4,312 k-points, spin-polarised): from 45 s (bands at 126 k-points) to 53 s (bands at 320 k-points) on 4 vCPUs (AMD EPYC), summing to 2.4 min.", "BoltzTraP2, band interpolation and Boltzmann transport, 2 runs (3 atoms, 8 bands): 4 s (126 irreducible k-points) and 5 s (288 irreducible k-points) on 4 vCPUs (AMD EPYC).", "Together these used 10 vCPU-minutes."]}}